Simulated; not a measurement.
{"formula": "Ba2Au6GeSi", "space_group": "C2/m", "property": "Mössbauer parameters", "of": {"nucleus": "197Au"}, "method": {"name": "r²SCAN", "program": "dft", "known_error": "Those of linear gold(I) were 11 to 38% too small, and those of square-planar gold(III) up to 1.9 mm/s off, most of all where the measured one is near zero."}, "notes": ["Spin–orbit coupling is left out, which can move the gradients at and beside Au. In our tests it moved some heavy elements' by next to nothing, and Bi's in Bi₂Se₃ by over half.", "The line was fitted to shifts from −1.47 to +2.45 mm/s, so one outside that range may be further off."], "structure": {"cell": {"a": 11.724, "b": 6.786, "c": 7.169, "beta": 122.86}, "sites": [["Ba", "4i", 0.2837, 0, 0.8487], ["Au", "4i", 0.2537, 0, 0.3238], ["Au", "8j", 0.0346, 0.2172, 0.3251], ["Ge", "2a", 0, 0, 0], ["Si", "2d", 0, 0.5, 0.5]], "relaxed_in": "r²SCAN", "starting_structure": "a calculated one from the Alexandria database"}, "values": {"sites": {"Au1": {"isomer_shift_mm_per_s": null, "quadrupole_splitting_mm_per_s": -2.29, "Vzz_1e21_V_per_m2": -21.6, "asymmetry": 0.01, "Vzz_axis": "towards a neighbouring Si"}, "Au2": {"isomer_shift_mm_per_s": null, "quadrupole_splitting_mm_per_s": -2.26, "Vzz_1e21_V_per_m2": -21.3, "asymmetry": 0.07, "Vzz_axis": "towards a neighbouring Si"}}}, "ground_state": {"method": "r²SCAN", "program": "dft", "energy_above_hull_meV_per_atom": 64, "magnetic_order": "none"}, "notes_on_the_results": {"notes": ["The parameters are for atoms at rest. Velocities are for the γ ray of 77.3 keV. The splitting has the sign of eQVzz, for the ground level's tabulated quadrupole moment Q of +547 mb (Stone, IAEA, INDC(NDS)-0833, 2021). A site's number counts its element's sites in the structure's order.", "At Au1 the isomer shift comes out as +4.23 mm/s.", "At Au2 the isomer shift comes out as +4.16 mm/s.", "By Löwdin's projections in the DFT code, Au1's d orbitals hold 9.68 electrons, and dxy + dx²−y² − (dxz + dyz)/2 − dz² is +0.12, with z along the axis of Vzz; Au2's d orbitals hold 9.67 electrons, and dxy + dx²−y² − (dxz + dyz)/2 − dz² is +0.12, with z along the axis of Vzz. These counts move charge from anions to cations, so they compare only between sites with like neighbours, and to about 0.03 electron. A positive imbalance makes Vzz more positive, but uneven p orbitals, which aren't counted, often outweigh it.", "The isomer shift is against a source in Pt, from the density at the nucleus by a straight line that is fitted to the measured shifts of 12 sites. It misses those by nearly a fifth of their range, so the shift isn't given as a value.", "The remaining notes are on the crystal's structure and ground state.", "The crystal's structure is within 0.1 Å of space group R-3m."]}, "run_times": {"this_property": ["r²SCAN single point with electric field gradients (10 atoms, 12×12×12 k-mesh): 60 s on 16 vCPUs (Intel Xeon).", "r²SCAN single point with electric field gradients on a coarser k-mesh as a check (10 atoms, 800 k-points): 56 s on 4 vCPUs (Intel Xeon).", "r²SCAN single point (10 atoms, 384 k-points): 21 s on 16 vCPUs (AMD EPYC).", "Together these used 25 vCPU-minutes."]}}